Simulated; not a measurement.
{"formula": "CuMnIn4Se8", "space_group": "R3m", "property": "magnetic moments under pressure", "method": {"name": "r²SCAN+rVV10, from cells of slightly less and more volume with the shape and atoms relaxed, at 0 K", "program": "dft", "known_error": "In our tests of r²SCAN on three strongly magnetic metals, the net moment's fall with pressure was within 12% of the measured one in two of them, but three times too small in YFe₂, and in 29 crystals whose d ln m/d ln V was 1 or more, another meta-GGA found no magnetic order in half, and typically differed by a factor of two in the rest."}, "notes": ["The remaining notes are on the crystal's structure and ground state.", "Without a U, r²SCAN+rVV10 can turn an insulating sulfide or selenide with moments into a metal, as r²SCAN did GaV₄S₈ in our tests, though most such metals had no gap in HSE06 either.", "r²SCAN+rVV10 can give a metal moments that are too large, or that the real one lacks, and can choose the wrong order."], "caution": "The crystal's structure or ground state is in some doubt; see the notes after the results.", "values": {"log_moment_slope_with_log_volume": 0.5, "hydrostatic_bulk_modulus_GPa": 65.9}, "structure": {"cell": {"a": 7.865, "c": 19.09}, "sites": [["Cu", "3a", 0, 0, 0], ["Mn", "3a", 0, 0, 0.3709], ["In", "3a", 0, 0, 0.755], ["In", "9b", 0.159, 0.841, 0.2127], ["Se", "3a", 0, 0, 0.1281], ["Se", "3a", 0, 0, 0.6188], ["Se", "9b", 0.1507, 0.8493, 0.4597], ["Se", "9b", 0.1715, 0.8285, 0.9637]], "relaxed_in": "r²SCAN+rVV10", "starting_structure": "a calculated one from the Alexandria database"}, "ground_state": {"method": "r²SCAN+rVV10", "program": "dft", "energy_above_hull_meV_per_atom": 20, "magnetic_order": "ferromagnetic"}, "notes_on_the_results": {"notes": ["With 2% less and more volume (steps of 0.02 in ln V), and the shape and atoms relaxed, in the same magnetic order, the pressure changes by +1.38 and −1.26 GPa, which is a bulk modulus of 65.9 GPa. Each 1% of volume changes a by 0.32% and c by 0.36%.", "The integral of the spin density's size, which is 0.36 μB per atom, changes by −1.02% when squeezed and by +1.00% when stretched, so d ln m/d ln V is 0.50. The net moment changes by +0.002 and −0.004 μB per formula unit.", "The remaining notes are on the crystal's structure and ground state.", "The Mn ions lie on a symmetry axis and, by a rough count from the net moment, may have their d level partly filled. Uniform strains that split it led to no clearly lower state, but no run started from a Jahn–Teller distortion that alternates from ion to ion. So r²SCAN+rVV10 could have missed a gap that needs such a distortion, or an order of the orbitals or charges."]}, "run_times": {"this_property": ["r²SCAN+rVV10 relaxation in a fixed cell, 5 runs (14 atoms, 7×7×7 k-mesh, spin-polarised): from 46 s (1 step) to 2.9 min (6 steps) on 16 vCPUs (Intel Xeon), summing to 9.4 min."]}}